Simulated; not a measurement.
{"formula": "TlMnCl3", "space_group": "Pm-3m", "property": "relaxed structure and ground state", "method": {"name": "r²SCAN", "program": "VASP 6.6.1", "in_general": "The crystal is relaxed with density functional theory in VASP, a plane-wave PAW code, using r²SCAN, a meta-GGA functional, with spin. DFT starts from a learned potential's guess (PET-MAD or PET-OMat) where that lies near the starting structure, and from the starting structure too where the guess goes far. A few collinear magnetic orders are tried wherever a moment survives, and the relaxation keeps the starting symmetry unless such an order lowers it. All this is at 0 K, for perfectly ordered crystals, without zero-point energy, spin–orbit coupling, a Hubbard U or long-range dispersion forces. VASP gives the energies, forces and stresses, and our own optimiser moves the atoms and the cell, with the stress corrected for the finite cutoff.", "caveats": ["Spin–orbit coupling, which is left out, may narrow this gap. In our tests on 202 insulators with thallium, pooled over methods from PBE and r²SCAN to hybrids and G₀W₀, it took 0.15 eV off the gap in the median, and up to 1.0."]}, "structure": {"cell": {"a": 5.003}, "sites": [["Tl", "1a", 0, 0, 0], ["Mn", "1b", 0.5, 0.5, 0.5], ["Cl", "3c", 0, 0.5, 0.5]], "relaxed_in": "r²SCAN", "starting_structure": "a calculated one from the Materials Project", "before_relaxation": {"space_group": "Pm-3m", "cell": {"a": 5.069}, "sites": [["Tl", "1a", 0, 0, 0], ["Mn", "1b", 0.5, 0.5, 0.5], ["Cl", "3c", 0, 0.5, 0.5]]}}, "values": {"volume_Å3_per_atom": 25.04, "density_g_per_cm3": 4.85, "formation_energy_eV_per_atom": -1.467, "cohesive_energy_eV_per_atom": 3.3, "band_gap_eV": 3.66, "least_direct_gap_eV": 3.66, "magnetic_order": "antiferromagnetic", "net_spin_moment_μB_per_formula_unit": 0.0, "largest_atomic_spin_moment_μB": 4.37}, "notes_on_the_results": {"notes": ["Relaxed TlMnCl₃: space group Pm-3m, 5 atoms in the primitive cell, 25.04 Å³ per atom, 4.85 g/cm³", "Neighbours: Tl has 12 Cl at 3.54 Å [TlCl₁₂ cuboctahedron]. Mn has 6 Cl at 2.50 Å [MnCl₆ octahedron]. Cl has 2 Mn at 2.50 Å (180° apart) and 4 Tl at 3.54 Å.", "Formation energy: −1.467 eV per atom, from hcp Tl (space group P6_3/mmc), antiferromagnetic δ-Mn (space group Im-3m, lower in r²SCAN than its usual form) and Cl₂ molecules.", "Magnetism: antiferromagnetic, with no net moment. Spins are opposed in all of the Mn–Mn pairs at 5.00 Å and in none at 7.08 Å. The spins form alternating (111) layers, 2.9 Å apart. The pairs that Cl bridges at over 140° are Mn–Cl–Mn at 5.00 Å (180°), all opposed. The moments within atomic spheres, whose radii are about 0.4 of each atom's shortest bond and so grow with it, are Mn ±4.37 μB.", "This is the lowest state found from four collinear starts. On the structure relaxed from parallel spins, rougher runs with fewer k-points give the states these energies in meV per Mn, by the share of Mn–Mn pairs that are opposed: this order (all at 5.02 Å), −72; 2/3 at 5.02 Å, −52; 1/3 at 5.02 Å, −28; parallel, 0. With each relaxed and with the full k-points, this state lies 73 meV per Mn below parallel spins.", "Band gap (r²SCAN): 3.66 eV, direct. That is in the zone of the magnetic cell, which is twice as large as the crystal's primitive cell and folds its bands. Spin–orbit coupling, which is left out, may narrow this gap. In our tests on 202 insulators with thallium, pooled over methods from PBE and r²SCAN to hybrids and G₀W₀, it took 0.15 eV off the gap in the median, and up to 1.0."]}, "run_times": {"this_calculation": ["The learned potential PET-OMat, first guess at the structure, which DFT may not use (5 atoms): 7 s on 4 vCPUs (AMD EPYC).", "VASP, r²SCAN single point, 5 runs (spin-polarised, light settings): from 58 s (5 atoms, 32 k-points) to 3.3 min (10 atoms, 16 k-points) on 4 vCPUs (AMD EPYC), summing to 11 min.", "The learned potential PET-OMat, finite-difference Hessian to precondition DFT's relaxation, 4 runs: from 7 s (5 atoms) to 10 s (10 atoms) on 4 vCPUs (AMD EPYC), summing to 32 s.", "VASP, r²SCAN relaxation (5 atoms, 54 k-points, spin-polarised, 3 steps): 4.7 min on 4 vCPUs (AMD EPYC).", "VASP, r²SCAN relaxation, 3 runs (spin-polarised, 3 steps): from 3.4 min (5 atoms, 256 k-points) to 6.5 min (10 atoms, 5×5×5 k-mesh) on 16 vCPUs, summing to 16 min.", "VASP, r²SCAN single point with band energies (10 atoms, 5×5×5 k-mesh, bands at 24 k-points, spin-polarised): 5.7 min on 16 vCPUs (AMD EPYC).", "Together these used 6.9 vCPU-hours."]}}